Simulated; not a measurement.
{"subject": "Segregation of N as an interstitial to the coincidence interface of tetragonal MoSi2(110) with Ta-terminated WC-type TaN(0001)", "series": ["Guests as interstitials at the coincidence interface of tetragonal MoSi2(110) with Ta-terminated WC-type TaN(0001), in which the guest changes", "N as an interstitial at the interfaces of MoSi2 (C11b), in which the other material or the faces that meet changes"], "method": "Plane-wave PAW r²SCAN, at a cutoff of 510 eV, with no spin–orbit coupling, zero-point energy or entropy. The periodic cell has 135 sites and one guest for every 0.71 nm² of the interface, 9.0 Å from its images. Its size is fixed, and its second interface, whose atoms are held, is 13.6 Å away across the MoSi2. The learned potential PET-MAD proposed forms at the interface from 66 starts. r²SCAN relaxed 6 of those forms, mostly the likeliest to be lowest. The perfect crystal, in a cell of 81 sites, was searched likewise. Throughout, the perfect crystal included, the guest is an added atom. It may prefer another sort of site, which isn't compared here. A guest beside a vacancy wasn't tried, and a large one may lie lower there. Nor was it tried on the sites of the TaN or inside that, where it may lie lower. Relaxations ran to 0.015 eV/Å, looser than the program's default, on 6 k-points with a Gaussian smearing of 0.25 eV. Each energy is a single point on 34 k-points, at a smearing of 0.15 eV, with a search for lower electronic states, extrapolated to no smearing. In those the program solves a few k-points and interpolates to the rest, which isn't its default, and the search's trials take a coarser mesh. The other cells' meshes are about as dense. The other methods are such single points on r²SCAN's lowest structures, scaled to their own volume of MoSi2: PBEsol (480 eV, lengths × 0.9978) and RPBE (480 eV, lengths × 1.0101). Neighbours are an element's atoms up to 1.25 times as far as its nearest. A segregation energy is a form's energy less that of the guest's lowest form in the perfect crystal, so a negative one means that the interface binds it. The perfect crystal's lowest form was also relaxed in r²SCAN in a cell of 432 sites. That changes its lowest energy by -0.02 eV in r²SCAN, -0.02 eV in PBEsol and -0.03 eV in RPBE, and the segregation energies count from there. Whether the guest would dissolve or precipitate isn't tested.", "known_errors": "In our tests on 6 cases at interfaces, twice the area moved the lowest segregation energy by 0.04 eV on average (8% of the mean size, and at most 0.11 eV), and the change in the work of separation by 0.07 eV on average (8% of the mean size, and at most 0.18 eV). Harder searches on other potentials found a form over 0.05 eV lower, in the bulk or at the interface, in none of 20 random cases, and on the faces in 4 of 20. None of those tests had a compound wire or SiO2. An added guest in a conducting compound has many forms. In MoSi2 and WSi2 a defect's energy can converge slowly with the cell's size. So a weak binding's sign may differ at a lower coverage. ", "lab_check": "Too few measurements could be compared to pass or fail our segregation energies at interfaces. Against the only one, a loosely measured enthalpy at Al's interface with Al₂O₃, r²SCAN bound the guest too weakly, by 57% of the measured size.", "clean_interface": {"method": "r²SCAN", "surface_cells_of_wire_and_partner": [4, 9], "angle_between_their_shortest_lattice_vectors_deg": 0.1, "wire_strain_percent": 0, "partner_principal_strains_percent": [2.8, 2.5], "wire_thickness_A": 13.6, "partner_thickness_A": 11.0, "wire_atoms_in_a_full_layer": 12, "wire_atoms_added_at_the_interface": 0, "wires_outer_layers": [{"atoms": 12, "spacing_from_the_partners_first_layer_A": 2.36}], "pairs_across_the_interface": {"Mo-N": {"shortest_A": 3.85}, "Mo-Ta": {"shortest_A": 2.56, "within_3.89_A": {"pairs_per_nm2": 24.0, "mean_A": 3.26}}, "Si-N": {"shortest_A": 3.72}, "Si-Ta": {"shortest_A": 2.53, "within_3.37_A": {"pairs_per_nm2": 25.4, "mean_A": 2.82}}}, "work_of_separation_J_m2": 4.58, "work_of_parting_one_layer_within_the_wire_J_m2": 3.77, "found_by": "learned potentials' searches over translations and the number of the wire's formula units, with the lowest forms relaxed in r²SCAN. The orientation and termination were chosen, and the interface was kept sharp."}, "in_the_perfect_crystal": [{"form": "interstitial", "r²SCAN": {"nearest_site_of_the_clean_cell_A": 1.64, "guest_to_neighbours_A": {"Si": [1.75, 1.75], "Mo": [2.05, 2.05]}, "guest_Voronoi_volume_A3": 8.5, "largest_move_of_the_host_A": 0.2, "guest_Bader_charge_e": -2.16}}, {"form": "interstitial", "r²SCAN": {"nearest_site_of_the_clean_cell_A": 1.41, "guest_to_neighbours_A": {"Si": [1.72, 1.72], "Mo": [1.97, 2.35, 2.35]}, "guest_Voronoi_volume_A3": 9.6, "largest_move_of_the_host_A": 0.39, "guest_Bader_charge_e": -2.12, "above_the_lowest_eV": 0.49}}], "at_the_interface": [{"form": "interstitial, 0.3 Å from the plane, towards the TaN", "such_places_per_nm2": 1.41, "r²SCAN": {"nearest_site_of_the_clean_cell_A": 1.77, "guest_to_neighbours_A": {"Ta": [2.04, 2.07, 2.08], "Si": [2.05], "Mo": [2.11]}, "guest_Voronoi_volume_A3": 10.2, "largest_move_of_the_host_A": 0.28, "guest_Bader_charge_e": -1.75, "segregation_energy_eV": -4.46}}, {"form": "interstitial, 0.1 Å from the plane, towards the TaN", "such_places_per_nm2": 1.41, "r²SCAN": {"nearest_site_of_the_clean_cell_A": 1.32, "guest_to_neighbours_A": {"Si": [1.74], "Ta": [2.01, 2.09, 2.11], "Mo": [2.26]}, "guest_Voronoi_volume_A3": 9.4, "largest_move_of_the_host_A": 0.43, "guest_Bader_charge_e": -1.96, "segregation_energy_eV": -4.14}}, {"form": "interstitial, on the plane", "such_places_per_nm2": 1.41, "r²SCAN": {"nearest_site_of_the_clean_cell_A": 1.69, "guest_to_neighbours_A": {"Si": [1.76], "Ta": [2.03, 2.07, 2.12], "Mo": [2.21]}, "guest_Voronoi_volume_A3": 9.3, "largest_move_of_the_host_A": 0.27, "guest_Bader_charge_e": -1.96, "segregation_energy_eV": -4.06}}, {"form": "interstitial, on the plane", "such_places_per_nm2": 1.41, "r²SCAN": {"nearest_site_of_the_clean_cell_A": 1.79, "guest_to_neighbours_A": {"Si": [1.95], "Ta": [2.01, 2.05, 2.08], "Mo": [2.05], "N": [2.55]}, "guest_Voronoi_volume_A3": 9.4, "largest_move_of_the_host_A": 0.31, "guest_Bader_charge_e": -1.82, "segregation_energy_eV": -3.78}}, {"form": "interstitial, on the plane", "such_places_per_nm2": 1.41, "r²SCAN": {"nearest_site_of_the_clean_cell_A": 1.53, "guest_to_neighbours_A": {"Si": [1.85], "Ta": [2.02, 2.08, 2.09], "Mo": [2.19]}, "guest_Voronoi_volume_A3": 9.5, "largest_move_of_the_host_A": 0.37, "guest_Bader_charge_e": -1.88, "segregation_energy_eV": -3.69}}, {"form": "interstitial, 0.2 Å from the plane, towards the TaN", "such_places_per_nm2": 1.41, "r²SCAN": {"nearest_site_of_the_clean_cell_A": 1.8, "guest_to_neighbours_A": {"Ta": [2.01, 2.03, 2.06], "Si": [2.02], "Mo": [2.03], "N": [2.51]}, "guest_Voronoi_volume_A3": 9.5, "largest_move_of_the_host_A": 0.29, "guest_Bader_charge_e": -1.73, "segregation_energy_eV": -3.65}}], "lowest_form": {"segregation_energy_eV": {"r²SCAN": -4.46, "PBEsol": -4.14, "RPBE": -3.98}, "agreement": "The methods agree on the sign. In r²SCAN, PBEsol and RPBE the interface binds the guest. They span 0.48 eV, or 11% of the largest."}, "cohesion": {"method": "The cell is parted between its two materials by 13 Å of vacuum, with a dipole correction, and relaxed. The change in the work of separation is the guest's energy on the faces less that in its lowest form at the interface (Rice and Wang's measure), so a positive one strengthens it and a negative one embrittles it. This is ideal brittle parting, with no plasticity, and it matters only as far as the guest gathers there. r²SCAN relaxed 4 of the potential's forms on the faces. The two materials stay joined at the cell's second interface.", "lab_check": "This sort missed its lab check, of the sign of a guest's effect on adhesion. With the guest in the lowest form that counted on either face, r²SCAN (in some cases r²SCAN+rVV10) had the right sign in 12 of 13 cases where it lowers a measured adhesion, and in 6 of 11 where it raises one (3 of 11 before we found values on oxides' faces unsound, and stopped counting them). With the guest kept on the wire's face those were 9 of 13 and 9 of 11. Most of the measurements are loose, and a bare face can be far more reactive than a real one.", "doubts": ["Some of these results are doubtful; see the notes after them."], "with_the_guest_on_the_face_of_the_wire": {"form": "added, 0.8 Å beyond the outermost plane of the face of MoSi2", "r²SCAN": {"guest_to_neighbours_A": {"Si": [1.73, 1.73]}, "largest_move_of_the_host_A": 0.23, "guest_Bader_charge_e": -2.1, "change_in_work_function_eV": 0.28, "segregation_energy_eV": -4.67}, "change_in_work_of_separation_eV_per_guest": {"r²SCAN": -0.2, "PBEsol": -0.01, "RPBE": -0.2}, "at_this_coverage": {"r²SCAN": {"J_m2": -0.05, "percent_of_the_clean_work": -1.0}}, "agreement": "In r²SCAN and RPBE it lowers the work of this parting, which isn't the easiest. In PBEsol the value is within 0.05 eV of zero. They span 0.19 eV, or 95% of the largest."}, "with_the_guest_on_the_face_of_the_other_material": {"form": "added, 0.9 Å beyond the outermost plane of the face of TaN", "r²SCAN": {"guest_to_neighbours_A": {"Ta": [1.95, 1.95, 2.2]}, "largest_move_of_the_host_A": 0.17, "guest_Bader_charge_e": -1.55, "change_in_work_function_eV": -0.14, "segregation_energy_eV": -6.22}, "change_in_work_of_separation_eV_per_guest": {"r²SCAN": -1.76, "PBEsol": -1.36, "RPBE": -1.73}, "at_this_coverage": {"r²SCAN": {"J_m2": -0.4, "percent_of_the_clean_work": -8.7}}, "agreement": "The methods agree on the sign. In r²SCAN, PBEsol and RPBE it lowers the work of separation of the interface. They span 0.40 eV, or 23% of the largest."}, "notes_on_the_results": {"doubts": ["In r²SCAN, on the faces, the cell without the guest is magnetic, which may be an artefact.", "The clean MoSi2 parts more easily within itself, so this isn't where the joint would break, and its own atoms may also gain by staying on the other face."]}}, "structure": {"about": "The lowest form at the interface, relaxed in r²SCAN, in Å, from the guest outwards. The interface is normal to z.", "cell": [[9.035, 0.0, 0.0], [4.496, 7.837, 0.0], [-0.118, 0.205, 24.664]], "atoms": "N 0.00 0.00 0.00; Ta 0.04 -1.87 0.81; Si -0.03 -1.20 -1.66; Ta 1.60 1.05 0.79; Ta -1.61 1.04 0.80; Mo 0.01 1.38 -1.59; Si -2.34 -0.02 -1.50; Si 2.43 -0.03 -1.47; N -1.50 -0.80 2.32; N 1.53 -0.81 2.32; N 0.00 1.83 2.26; Ta -2.96 -1.64 0.92; Ta 2.98 -1.65 0.93; Ta -0.01 3.61 0.76; Si -2.13 2.68 -1.44; Mo -2.25 -2.57 -1.57; Si 2.19 2.69 -1.45; Mo 2.32 -2.58 -1.54; Mo 1.18 -0.61 -3.76; Si -1.10 0.70 -3.80; Si 0.01 -3.77 -1.40; Ta 0.02 -1.66 3.72; Ta -1.50 0.95 3.71; Ta 1.51 0.95 3.71; N 0.03 -3.44 2.37; N 3.04 1.81 2.35; N -3.03 1.82 2.36; Si -1.12 -1.93 -3.82; Si 1.15 2.00 -3.79; Ta 4.53 0.81 0.98; Ta 3.08 3.55 0.88; Si -4.48 -1.22 -1.25; Mo 4.54 1.50 -1.52; N -2.99 -3.40 2.29; Ta -2.99 -1.67 3.75; Si 1.17 -3.22 -3.76; Mo -3.36 -0.59 -3.78; Ta 3.03 -1.67 3.76; Si 3.43 0.72 -3.74; Ta 0.00 3.56 3.69; Mo -1.12 3.30 -3.81; N -4.51 -0.84 2.39; N -1.48 -0.78 5.16; Si 3.42 -1.92 -3.76; N 1.52 -0.78 5.17; N 0.01 1.82 5.15; Ta 3.01 3.55 3.73; Ta 4.53 0.94 3.77; Si -3.33 -3.20 -3.84; Mo 3.40 3.31 -3.78; Si -4.47 -3.81 -1.77; N 0.03 -3.40 5.16; Si 0.05 -1.27 -6.05; Mo 0.03 1.33 -6.05; N 3.01 1.82 5.17; N -2.99 1.82 5.18; Si -2.25 0.02 -6.03; Si 2.28 0.02 -6.04; Ta 0.03 -1.65 6.59; Ta 1.52 0.96 6.59; Ta -1.48 0.96 6.61; N -3.00 -3.40 5.15; N -4.51 -0.79 5.19; Mo -2.22 -2.58 -6.06; Mo 2.29 -2.58 -6.04; Si -2.24 2.64 -6.06; Si 2.30 2.65 -6.04; Ta 5.95 3.55 0.87; Si 5.66 2.01 -3.76; Si 0.02 -3.90 -6.03; N -6.01 -3.41 2.29; Ta -2.99 -1.64 6.58; Ta 3.03 -1.65 6.63; Ta 0.00 3.58 6.57; Si -4.48 -1.27 -6.04; Mo 4.54 1.33 -6.04; Ta 6.03 3.55 3.74; Ta 3.01 3.58 6.57; Ta 4.53 0.96 6.61; N -1.46 -0.77 8.01; N 0.03 1.83 8.01; N 1.52 -0.77 8.05; Si -1.09 0.67 -8.30; Mo 1.15 -0.64 -8.31; Si -4.50 -3.90 -6.06; Si 1.15 1.97 -8.30; N -6.00 -3.40 5.17; Si -1.11 -1.96 -8.32; N 0.03 -3.39 8.00; N -2.98 1.85 8.02; N 3.03 1.86 8.00; Mo -3.36 -0.65 -8.29; Si 1.17 -3.25 -8.29; Mo -1.11 3.27 -8.31; Si 3.42 0.68 -8.31; N -3.03 -3.36 7.93; Si 3.40 -1.96 -8.29; N -4.49 -0.76 8.04; Si -3.34 -3.26 -8.32; Mo 3.40 3.28 -8.31; Ta 0.04 -1.69 9.46; Ta 6.03 3.58 6.61; Ta 1.58 0.97 9.46; Ta -1.44 0.97 9.56; Ta -2.96 -1.62 9.41; Ta 0.00 3.55 9.40; Ta 3.05 -1.66 9.57; Si 5.65 1.96 -8.32; Ta 2.91 3.67 9.35; Ta 4.57 1.05 9.46; N -6.00 -3.39 8.04; Mo 0.03 1.31 -10.57; Si 0.02 -1.32 -10.57; Si -2.27 -0.03 -10.51; Si 2.27 -0.01 -10.58; Mo 2.28 -2.62 -10.55; Si -2.24 2.61 -10.58; Mo -2.22 -2.63 -10.59; Si 2.30 2.60 -10.62; Si 0.03 -3.94 -10.60; Si -4.47 -1.31 -10.51; Mo 4.54 1.29 -10.57; Ta 5.99 3.51 9.49; Mo 0.99 -0.46 11.86; Si -1.31 -1.76 11.72; Si 0.97 2.19 11.73; Si -4.48 -3.93 -10.59; Si -1.26 0.80 12.08; Si 1.08 -3.00 11.76; Si 3.26 0.76 11.76; Mo -3.52 -0.49 11.87; Si -3.42 2.06 11.75; Mo -1.25 3.48 11.85; Si -3.41 -3.11 11.62; Si 3.34 -1.80 12.08; Mo 3.40 3.37 11.84"}, "run_times": ["relaxations with the learned potential PET-MAD, which propose the guest's sites, 3 runs (81 to 135 atoms): 125 to 370 s each on 16 vCPUs (AMD EPYC).", "r²SCAN relaxation, 18 runs (81 to 136 atoms): 67 to 784 s each on 8 vCPUs (AMD EPYC, Intel Xeon).", "r²SCAN single point, with a search for lower electronic states, in the DFT code, 5 runs (81 to 82 atoms): 309 to 489 s each on 8 vCPUs (AMD EPYC).", "PBEsol stresses of the perfect crystal, for its lattice, in the DFT code (3 atoms): 20 s on 16 vCPUs (AMD EPYC).", "PBEsol single point, with a search for lower electronic states, in the DFT code, 4 runs (81 to 82 atoms): 178 to 201 s each on 8 vCPUs (AMD EPYC, Intel Xeon).", "RPBE stresses of the perfect crystal, for its lattice, in the DFT code (3 atoms): 19 s on 16 vCPUs (AMD EPYC).", "RPBE single point, with a search for lower electronic states, in the DFT code, 4 runs (81 to 82 atoms): 123 to 208 s each on 8 vCPUs (AMD EPYC).", "r²SCAN single point, with a search for lower electronic states, in the DFT code, 7 runs (135 to 136 atoms): 650 to 943 s each on 16 vCPUs (AMD EPYC).", "PBEsol single point, with a search for lower electronic states, in the DFT code, 5 runs (135 to 136 atoms): 23 to 97 s each on one H200.", "RPBE single point, with a search for lower electronic states, in the DFT code, 5 runs (135 to 136 atoms): 24 to 83 s each on one H200.", "r²SCAN relaxation, in which at least one calculation stopped for want of memory, 5 runs: 684 to 985 s each on 8 vCPUs (AMD EPYC, Intel Xeon).", "r²SCAN relaxation, 5 runs (135 to 136 atoms): 16 to 23 s each on one H200.", "r²SCAN single point, with a search for lower electronic states, in the DFT code, 4 runs (135 to 136 atoms): 84 to 259 s each on one H200.", "rev-vdW-DF2 stresses of the perfect crystal, for its lattice, in the DFT code (3 atoms): 36 s on 16 vCPUs (Intel Xeon).", "rev-vdW-DF2 single point, with a search for lower electronic states, in the DFT code, 2 runs (81 to 82 atoms): 142 to 218 s each on 8 vCPUs (AMD EPYC, Intel Xeon).", "r²SCAN relaxation (433 atoms): 20 s on one H100.", "r²SCAN single point, with a search for lower electronic states, in the DFT code, 2 runs (432 to 433 atoms): 74 to 118 s each on one H100.", "PBEsol single point, with a search for lower electronic states, in the DFT code, 2 runs (432 to 433 atoms): 28 to 38 s each on one H100.", "RPBE single point, with a search for lower electronic states, in the DFT code, 2 runs (432 to 433 atoms): 32 to 40 s each on one H100.", "rev-vdW-DF2 single point, with a search for lower electronic states, in the DFT code, 2 runs (432 to 433 atoms): 28 to 55 s each on one H100."]}